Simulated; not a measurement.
{"formula": "AuSnTe", "space_group": "Pca2_1", "property": "band gap", "method": {"name": "HSE06, without phonons or spin–orbit coupling, but for the values that name the coupling", "program": "dft", "known_error": "In our tests HSE06 closed several narrow gaps, of up to 0.3 eV, and an optical one of 0.75 eV. A zero can also be false where the real crystal has a lower symmetry."}, "notes": ["The calculation keeps the crystal's symmetry, so it could miss a gap that needs orbitals or charges to order, or atoms to pair."], "structure": {"cell": {"a": 6.75, "b": 6.772, "c": 6.774}, "sites": [["Au", "4a", 0.0081, 0.2401, 0], ["Sn", "4a", 0.1202, 0.1235, 0.3745], ["Te", "4a", 0.128, 0.6273, 0.1231]], "relaxed_in": "r²SCAN+rVV10", "starting_structure": "a calculated one from the Alexandria database"}, "values": {"band_gap_eV": 0.0, "band_gap_with_spin_orbit_eV": 0.0}, "ground_state": {"method": "r²SCAN+rVV10", "program": "dft", "energy_above_hull_meV_per_atom": 19, "band_gap_eV": 0.0, "band_gap_with_spin_orbit_eV": 0.0, "magnetic_order": "none"}, "notes_on_the_results": {"notes": ["When HSE06 is made self-consistent with spin–orbit coupling, there is still no gap.", "The remaining notes are on the crystal's structure and ground state.", "The crystal lies 19 meV per atom above another structure of this formula, one built by analogy with a form of PtSnTe, in space group P2_13."]}, "run_times": {"this_property": ["HSE06 single point with band energies (12 atoms, 54 k-points, bands at 8 k-points): 57 s on 16 vCPUs (Intel Xeon).", "r²SCAN+SOC single point with band energies (12 atoms, 96 k-points, with a search for the band edges over many further k-points): 36 s on 16 vCPUs (Intel Xeon).", "HSE06+SOC single point with band energies (12 atoms, 54 k-points, bands at 3 k-points): 14 min on 16 vCPUs (Intel Xeon).", "r²SCAN single point (12 atoms, 36 k-points): 32 s on 4 vCPUs (Intel Xeon).", "r²SCAN single point (12 atoms, 288 k-points): 10 s on 16 vCPUs (AMD EPYC).", "r²SCAN single point with band energies (12 atoms, 128 k-points, bands at 158 k-points): 35 s on 16 vCPUs (Intel Xeon).", "Together these used 4.4 vCPU-hours."]}}